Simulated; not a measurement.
{"formula": "Zr3Ti3GeSi2", "space_group": "P-62m", "property": "Bader charges", "method": {"name": "r²SCAN, with Bader's analysis of the density", "program": "our DFT code", "known_error": "In our tests on over 100 crystals, our DFT code's and VASP's mean charges of an element differed by 0.01 e in the median, and by about 0.3 e at most, in perchlorates, where our DFT code's match a calculation with all the electrons."}, "notes": ["A Bader charge is not an oxidation state: in a salt it's usually smaller, and in an alloy it also counts how the atoms share the space.", "Our own script averages the atoms' charges, and gives any maximum of the density on a bond between two like atoms of a non-metal or metalloid to those atoms.", "Electrons between the atoms, as in an electride, count as an atom's unless the density has a maximum there."], "structure": {"cell": {"a": 7.07, "c": 3.694}, "sites": [["Zr", "3f", 0.4081, 0, 0], ["Ti", "3g", 0.7467, 0, 0.5], ["Ge", "1a", 0, 0, 0], ["Si", "2d", "1/3", "2/3", 0.5]], "relaxed_in": "r²SCAN", "starting_structure": "a calculated one from the Open Quantum Materials Database"}, "values": {"mean_charges_e": {"Zr": 1.18, "Ti": 0.96, "Ge": -2.21, "Si": -2.1}, "mean_basin_volumes_Å3": {"Zr": 16.2, "Ti": 12.7, "Ge": 24.0, "Si": 24.7}}, "ground_state": {"method": "r²SCAN", "program": "our DFT code", "energy_above_hull_meV_per_atom": 26, "magnetic_order": "none"}, "run_times": {"this_property": ["Our DFT code, r²SCAN single point with Bader charges (9 atoms, 637 k-points): 23 s on 4 vCPUs (AMD EPYC)."]}}